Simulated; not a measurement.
{"series": "recombinative desorption, as the cover of the other sites changes (reaction: F* + H* → HF(g); crystal: Si; face: (001)-2×1; at the two atoms of one dimer (Si–F and Ge–H))", "what_changes": "the cover of the other sites", "about": "These values are gathered from the members' own records, and the series may have further members that aren't given here. A pair of members is compared in the methods that have both. The methods disagree on it if two put it in opposite orders, each by more than any stated margin, and it's otherwise too close to tell if one is within that margin. Signs are counted likewise. A percentage is null where the mean size is within the margin. Agreement between methods doesn't show that they're right.", "quantities": [{"quantity": "the barrier from the lowest earlier minimum on the surface to the saddle, in eV", "methods_and_checks": [{"for": ["Cl", "H"], "about": "Plane-wave PAW DFT on slabs in VASP 6.6.1, with no zero-point terms. A learned potential proposed the structures, r²SCAN+rVV10 converged them, and any other method is a single point on those. This sort of step missed our check against measurements. Against 6 measured barriers to the desorption of H₂ from Si, Ge and diamond, and of HCl and HBr from Ge, with zero-point terms added and the lowest of our mechanisms for each, r²SCAN+rVV10 was off by 0.33 eV on average (15% of their mean size), and too high in 4. On the same structures the error was 0.34 eV (15%) in HSE06-D3(BJ), 0.43 eV (19%) in rev-vdW-DF2, 0.49 eV (21%) in RPBE. Of 8 differences over 0.3 eV between those cases, r²SCAN+rVV10 had the right sign in 8, and was off by 0.63 eV (39%) on average. Most of the references rest on desorption peaks with an assumed prefactor, and are uncertain by about 15%. The largest misses, on diamond, are each for one mechanism. These checks, and any counts of repeated searches, are from calculations in our DFT code, another code. On our DFT code's structures for 81 cases, VASP's barriers and energies differed from that code's by a mean 0.016 eV in r²SCAN+rVV10 (1.4% of their mean size), by 0.009 eV or less in HSE06-D3(BJ) and RPBE (under 1%), and by 0.031 eV in rev-vdW-DF2 (3%). In the 38 quickest of 64 cases that were repeated whole, r²SCAN+rVV10's values differed by a median 0.013 eV (1%). But three of those searches ended with another path or site, and had values up to fourfold, or 1.5 eV, apart. RPBE has no dispersion term, so can put a state that dispersion binds, as it does a large adsorbed molecule, far too high. The methods' agreement is therefore also counted without it. A value “on a cluster” is a hybrid's on the slab, corrected to the named method on a cluster that is cut from it, and so isn't independent of that hybrid's."}, {"for": ["none"], "about": "Plane-wave PAW DFT on slabs in VASP 6.6.1, with no zero-point terms. A learned potential proposed the structures, r²SCAN+rVV10 converged them, and any other method is a single point on those. This sort of step missed our check against measurements. Against 6 measured barriers to the desorption of H₂ from Si, Ge and diamond, and of HCl and HBr from Ge, with zero-point terms added and the lowest of our mechanisms for each, r²SCAN+rVV10 was off by 0.33 eV on average (15% of their mean size), and too high in 4. On the same structures the error was 0.34 eV (15%) in HSE06-D3(BJ), 0.43 eV (19%) in rev-vdW-DF2, 0.49 eV (21%) in RPBE. Of 8 differences over 0.3 eV between those cases, r²SCAN+rVV10 had the right sign in 8, and was off by 0.63 eV (39%) on average. Most of the references rest on desorption peaks with an assumed prefactor, and are uncertain by about 15%. The largest misses, on diamond, are each for one mechanism. These checks, and any counts of repeated searches, are from calculations in our DFT code, another code. On our DFT code's structures for 81 cases, VASP's barriers and energies differed from that code's by a mean 0.016 eV in r²SCAN+rVV10 (1.4% of their mean size), by 0.009 eV or less in HSE06-D3(BJ) and RPBE (under 1%), and by 0.031 eV in rev-vdW-DF2 (3%). In the 38 quickest of 64 cases that were repeated whole, r²SCAN+rVV10's values differed by a median 0.013 eV (1%). But three of those searches ended with another path or site, and had values up to fourfold, or 1.5 eV, apart. RPBE has no dispersion term, so can put a state that dispersion binds, as it does a large adsorbed molecule, far too high. The methods' agreement is therefore also counted without it."}], "members": [{"member": "Cl", "r²SCAN+rVV10": 2.48, "HSE06-D3(BJ)": 2.45, "rev-vdW-DF2": 2.23, "RPBE": 2.28, "ωB97M-V on a cluster": 2.59}, {"member": "H", "r²SCAN+rVV10": 2.55, "HSE06-D3(BJ)": 2.51, "rev-vdW-DF2": 2.29, "RPBE": 2.34, "ωB97M-V on a cluster": 2.64}, {"member": "none", "r²SCAN+rVV10": 2.41, "HSE06-D3(BJ)": 2.39, "rev-vdW-DF2": 2.17, "RPBE": 2.22}], "agreement": {"margin": 0.03, "all methods but RPBE and ωB97M-V on a cluster": {"on_each_member's_sign": {"agree": 3, "disagree": 0}, "on_each_pair's_order": {"agree": 3, "disagree": 0}}, "all methods": {"on_each_member's_sign": {"agree": 3, "disagree": 0}, "on_each_pair's_order": {"agree": 3, "disagree": 0}}, "HSE06-D3(BJ) against r²SCAN+rVV10": {"on_each_member's_sign": {"agree": 3, "disagree": 0}, "on_each_pair's_order": {"agree": 3, "disagree": 0}, "mean_difference": -0.03, "mean_absolute_difference_as_percent_of_the_mean_size": 1.2, "mean_absolute_difference_in_changes_between_members_as_percent_of_their_mean_size": 14.3}, "rev-vdW-DF2 against r²SCAN+rVV10": {"on_each_member's_sign": {"agree": 3, "disagree": 0}, "on_each_pair's_order": {"agree": 3, "disagree": 0}, "mean_difference": -0.25, "mean_absolute_difference_as_percent_of_the_mean_size": 10.1, "mean_absolute_difference_in_changes_between_members_as_percent_of_their_mean_size": 14.3}, "RPBE against r²SCAN+rVV10": {"on_each_member's_sign": {"agree": 3, "disagree": 0}, "on_each_pair's_order": {"agree": 3, "disagree": 0}, "mean_difference": -0.2, "mean_absolute_difference_as_percent_of_the_mean_size": 8.1, "mean_absolute_difference_in_changes_between_members_as_percent_of_their_mean_size": 14.3}, "ωB97M-V on a cluster against r²SCAN+rVV10": {"on_each_member's_sign": {"agree": 2, "disagree": 0}, "on_each_pair's_order": {"agree": 1, "disagree": 0}, "mean_difference": 0.1, "mean_absolute_difference_as_percent_of_the_mean_size": 4.0, "mean_absolute_difference_in_changes_between_members_as_percent_of_their_mean_size": 28.6}}}, {"quantity": "the largest rise on the whole way from the reactants to the products, any desorption included, in eV", "methods_and_checks": [{"for": ["Cl", "H"], "about": "Plane-wave PAW DFT on slabs in VASP 6.6.1, with no zero-point terms. A learned potential proposed the structures, r²SCAN+rVV10 converged them, and any other method is a single point on those. This sort of step missed our check against measurements. Against 6 measured barriers to the desorption of H₂ from Si, Ge and diamond, and of HCl and HBr from Ge, with zero-point terms added and the lowest of our mechanisms for each, r²SCAN+rVV10 was off by 0.33 eV on average (15% of their mean size), and too high in 4. On the same structures the error was 0.34 eV (15%) in HSE06-D3(BJ), 0.43 eV (19%) in rev-vdW-DF2, 0.49 eV (21%) in RPBE. Of 8 differences over 0.3 eV between those cases, r²SCAN+rVV10 had the right sign in 8, and was off by 0.63 eV (39%) on average. Most of the references rest on desorption peaks with an assumed prefactor, and are uncertain by about 15%. The largest misses, on diamond, are each for one mechanism. These checks, and any counts of repeated searches, are from calculations in our DFT code, another code. On our DFT code's structures for 81 cases, VASP's barriers and energies differed from that code's by a mean 0.016 eV in r²SCAN+rVV10 (1.4% of their mean size), by 0.009 eV or less in HSE06-D3(BJ) and RPBE (under 1%), and by 0.031 eV in rev-vdW-DF2 (3%). In the 38 quickest of 64 cases that were repeated whole, r²SCAN+rVV10's values differed by a median 0.013 eV (1%). But three of those searches ended with another path or site, and had values up to fourfold, or 1.5 eV, apart. RPBE has no dispersion term, so can put a state that dispersion binds, as it does a large adsorbed molecule, far too high. The methods' agreement is therefore also counted without it. A value “on a cluster” is a hybrid's on the slab, corrected to the named method on a cluster that is cut from it, and so isn't independent of that hybrid's."}, {"for": ["none"], "about": "Plane-wave PAW DFT on slabs in VASP 6.6.1, with no zero-point terms. A learned potential proposed the structures, r²SCAN+rVV10 converged them, and any other method is a single point on those. This sort of step missed our check against measurements. Against 6 measured barriers to the desorption of H₂ from Si, Ge and diamond, and of HCl and HBr from Ge, with zero-point terms added and the lowest of our mechanisms for each, r²SCAN+rVV10 was off by 0.33 eV on average (15% of their mean size), and too high in 4. On the same structures the error was 0.34 eV (15%) in HSE06-D3(BJ), 0.43 eV (19%) in rev-vdW-DF2, 0.49 eV (21%) in RPBE. Of 8 differences over 0.3 eV between those cases, r²SCAN+rVV10 had the right sign in 8, and was off by 0.63 eV (39%) on average. Most of the references rest on desorption peaks with an assumed prefactor, and are uncertain by about 15%. The largest misses, on diamond, are each for one mechanism. These checks, and any counts of repeated searches, are from calculations in our DFT code, another code. On our DFT code's structures for 81 cases, VASP's barriers and energies differed from that code's by a mean 0.016 eV in r²SCAN+rVV10 (1.4% of their mean size), by 0.009 eV or less in HSE06-D3(BJ) and RPBE (under 1%), and by 0.031 eV in rev-vdW-DF2 (3%). In the 38 quickest of 64 cases that were repeated whole, r²SCAN+rVV10's values differed by a median 0.013 eV (1%). But three of those searches ended with another path or site, and had values up to fourfold, or 1.5 eV, apart. RPBE has no dispersion term, so can put a state that dispersion binds, as it does a large adsorbed molecule, far too high. The methods' agreement is therefore also counted without it."}], "members": [{"member": "Cl", "r²SCAN+rVV10": 2.84, "HSE06-D3(BJ)": 2.65, "rev-vdW-DF2": 2.46, "RPBE": 2.28, "ωB97M-V on a cluster": 2.84}, {"member": "H", "r²SCAN+rVV10": 2.87, "HSE06-D3(BJ)": 2.7, "rev-vdW-DF2": 2.52, "RPBE": 2.34, "ωB97M-V on a cluster": 2.9}, {"member": "none", "r²SCAN+rVV10": 2.66, "HSE06-D3(BJ)": 2.46, "rev-vdW-DF2": 2.3, "RPBE": 2.22}], "agreement": {"margin": 0.03, "all methods but RPBE and ωB97M-V on a cluster": {"on_each_member's_sign": {"agree": 3, "disagree": 0}, "on_each_pair's_order": {"agree": 2, "disagree": 0, "too_close_to_tell": 1}}, "all methods": {"on_each_member's_sign": {"agree": 3, "disagree": 0}, "on_each_pair's_order": {"agree": 2, "disagree": 0, "too_close_to_tell": 1}}, "HSE06-D3(BJ) against r²SCAN+rVV10": {"on_each_member's_sign": {"agree": 3, "disagree": 0}, "on_each_pair's_order": {"agree": 2, "disagree": 0, "too_close_to_tell": 1}, "mean_difference": -0.187, "mean_absolute_difference_as_percent_of_the_mean_size": 6.7, "mean_absolute_difference_in_changes_between_members_as_percent_of_their_mean_size": 14.3}, "rev-vdW-DF2 against r²SCAN+rVV10": {"on_each_member's_sign": {"agree": 3, "disagree": 0}, "on_each_pair's_order": {"agree": 2, "disagree": 0, "too_close_to_tell": 1}, "mean_difference": -0.363, "mean_absolute_difference_as_percent_of_the_mean_size": 13.0, "mean_absolute_difference_in_changes_between_members_as_percent_of_their_mean_size": 14.3}, "RPBE against r²SCAN+rVV10": {"on_each_member's_sign": {"agree": 3, "disagree": 0}, "on_each_pair's_order": {"agree": 2, "disagree": 0, "too_close_to_tell": 1}, "mean_difference": -0.51, "mean_absolute_difference_as_percent_of_the_mean_size": 18.3, "mean_absolute_difference_in_changes_between_members_as_percent_of_their_mean_size": 57.1}, "ωB97M-V on a cluster against r²SCAN+rVV10": {"on_each_member's_sign": {"agree": 2, "disagree": 0}, "on_each_pair's_order": {"agree": 0, "disagree": 0, "too_close_to_tell": 1}, "mean_difference": 0.015, "mean_absolute_difference_as_percent_of_the_mean_size": 0.5, "mean_absolute_difference_in_changes_between_members_as_percent_of_their_mean_size": 100.0}}}, {"quantity": "the reaction energy, in eV", "methods_and_checks": [{"for": ["Cl", "H"], "about": "Plane-wave PAW DFT on slabs in VASP 6.6.1, with no zero-point terms. A learned potential proposed the structures, r²SCAN+rVV10 converged them, and any other method is a single point on those. This sort of step missed our check against measurements. Against 6 measured barriers to the desorption of H₂ from Si, Ge and diamond, and of HCl and HBr from Ge, with zero-point terms added and the lowest of our mechanisms for each, r²SCAN+rVV10 was off by 0.33 eV on average (15% of their mean size), and too high in 4. On the same structures the error was 0.34 eV (15%) in HSE06-D3(BJ), 0.43 eV (19%) in rev-vdW-DF2, 0.49 eV (21%) in RPBE. Of 8 differences over 0.3 eV between those cases, r²SCAN+rVV10 had the right sign in 8, and was off by 0.63 eV (39%) on average. Most of the references rest on desorption peaks with an assumed prefactor, and are uncertain by about 15%. The largest misses, on diamond, are each for one mechanism. These checks, and any counts of repeated searches, are from calculations in our DFT code, another code. On our DFT code's structures for 81 cases, VASP's barriers and energies differed from that code's by a mean 0.016 eV in r²SCAN+rVV10 (1.4% of their mean size), by 0.009 eV or less in HSE06-D3(BJ) and RPBE (under 1%), and by 0.031 eV in rev-vdW-DF2 (3%). In the 38 quickest of 64 cases that were repeated whole, r²SCAN+rVV10's values differed by a median 0.013 eV (1%). But three of those searches ended with another path or site, and had values up to fourfold, or 1.5 eV, apart. RPBE has no dispersion term, so can put a state that dispersion binds, as it does a large adsorbed molecule, far too high. The methods' agreement is therefore also counted without it. A value “on a cluster” is a hybrid's on the slab, corrected to the named method on a cluster that is cut from it, and so isn't independent of that hybrid's."}, {"for": ["none"], "about": "Plane-wave PAW DFT on slabs in VASP 6.6.1, with no zero-point terms. A learned potential proposed the structures, r²SCAN+rVV10 converged them, and any other method is a single point on those. This sort of step missed our check against measurements. Against 6 measured barriers to the desorption of H₂ from Si, Ge and diamond, and of HCl and HBr from Ge, with zero-point terms added and the lowest of our mechanisms for each, r²SCAN+rVV10 was off by 0.33 eV on average (15% of their mean size), and too high in 4. On the same structures the error was 0.34 eV (15%) in HSE06-D3(BJ), 0.43 eV (19%) in rev-vdW-DF2, 0.49 eV (21%) in RPBE. Of 8 differences over 0.3 eV between those cases, r²SCAN+rVV10 had the right sign in 8, and was off by 0.63 eV (39%) on average. Most of the references rest on desorption peaks with an assumed prefactor, and are uncertain by about 15%. The largest misses, on diamond, are each for one mechanism. These checks, and any counts of repeated searches, are from calculations in our DFT code, another code. On our DFT code's structures for 81 cases, VASP's barriers and energies differed from that code's by a mean 0.016 eV in r²SCAN+rVV10 (1.4% of their mean size), by 0.009 eV or less in HSE06-D3(BJ) and RPBE (under 1%), and by 0.031 eV in rev-vdW-DF2 (3%). In the 38 quickest of 64 cases that were repeated whole, r²SCAN+rVV10's values differed by a median 0.013 eV (1%). But three of those searches ended with another path or site, and had values up to fourfold, or 1.5 eV, apart. RPBE has no dispersion term, so can put a state that dispersion binds, as it does a large adsorbed molecule, far too high. The methods' agreement is therefore also counted without it."}], "members": [{"member": "Cl", "r²SCAN+rVV10": 2.84, "HSE06-D3(BJ)": 2.65, "rev-vdW-DF2": 2.46, "RPBE": 2.19, "ωB97M-V on a cluster": 2.84}, {"member": "H", "r²SCAN+rVV10": 2.87, "HSE06-D3(BJ)": 2.7, "rev-vdW-DF2": 2.52, "RPBE": 2.27, "ωB97M-V on a cluster": 2.9}, {"member": "none", "r²SCAN+rVV10": 2.66, "HSE06-D3(BJ)": 2.46, "rev-vdW-DF2": 2.3, "RPBE": 2.03}], "agreement": {"margin": 0.03, "all methods but RPBE and ωB97M-V on a cluster": {"on_each_member's_sign": {"agree": 3, "disagree": 0}, "on_each_pair's_order": {"agree": 2, "disagree": 0, "too_close_to_tell": 1}}, "all methods": {"on_each_member's_sign": {"agree": 3, "disagree": 0}, "on_each_pair's_order": {"agree": 2, "disagree": 0, "too_close_to_tell": 1}}, "HSE06-D3(BJ) against r²SCAN+rVV10": {"on_each_member's_sign": {"agree": 3, "disagree": 0}, "on_each_pair's_order": {"agree": 2, "disagree": 0, "too_close_to_tell": 1}, "mean_difference": -0.187, "mean_absolute_difference_as_percent_of_the_mean_size": 6.7, "mean_absolute_difference_in_changes_between_members_as_percent_of_their_mean_size": 14.3}, "rev-vdW-DF2 against r²SCAN+rVV10": {"on_each_member's_sign": {"agree": 3, "disagree": 0}, "on_each_pair's_order": {"agree": 2, "disagree": 0, "too_close_to_tell": 1}, "mean_difference": -0.363, "mean_absolute_difference_as_percent_of_the_mean_size": 13.0, "mean_absolute_difference_in_changes_between_members_as_percent_of_their_mean_size": 14.3}, "RPBE against r²SCAN+rVV10": {"on_each_member's_sign": {"agree": 3, "disagree": 0}, "on_each_pair's_order": {"agree": 2, "disagree": 0, "too_close_to_tell": 1}, "mean_difference": -0.627, "mean_absolute_difference_as_percent_of_the_mean_size": 22.5, "mean_absolute_difference_in_changes_between_members_as_percent_of_their_mean_size": 23.8}, "ωB97M-V on a cluster against r²SCAN+rVV10": {"on_each_member's_sign": {"agree": 2, "disagree": 0}, "on_each_pair's_order": {"agree": 0, "disagree": 0, "too_close_to_tell": 1}, "mean_difference": 0.015, "mean_absolute_difference_as_percent_of_the_mean_size": 0.5, "mean_absolute_difference_in_changes_between_members_as_percent_of_their_mean_size": 100.0}}}]}